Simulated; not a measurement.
{"formula": "Rb4ThMo4O16", "space_group": "C2/c", "property": "spin–orbit splittings at the band edges", "method": {"name": "r²SCAN with spin–orbit coupling", "program": "dft", "known_error": "In our tests on 11 semiconductors with no atom heavier than tellurium, r²SCAN's split-off energies were typically 5% under the measured ones (in Carrier and Wei, arXiv:cond-mat/0403409), while its gaps are usually too narrow, and its spin splittings have had only one test against measurement (Sakano et al., arXiv:1205.3005)."}, "notes": ["The bands, and so the gap, were made self-consistent with spin–orbit coupling, with no atom moved.", "The crystal has an inversion, which with time reversal keeps every level twofold, so no band's spins are split.", "Coordinates of k are in the reciprocal axes of the conventional cell.", "The remaining notes are on the crystal's structure and ground state.", "In a wide-gap oxide of Ti, V, Nb, Ta, Mo or W, the gap in r²SCAN is typically 0 to 15% below the measured edge of absorption, by our tests."], "structure": {"cell": {"a": 26.921, "b": 6.39, "c": 11.408, "beta": 114.05}, "sites": [["Rb", "8f", 0.1106, 0.2483, 0.2058], ["Rb", "8f", 0.2253, 0.2523, 0.6494], ["Th", "4e", 0, 0.7475, 0.25], ["Mo", "8f", 0.0509, 0.2453, 0.474], ["Mo", "8f", 0.1637, 0.2176, 0.9182], ["O", "8f", 0.0027, 0.0535, 0.381], ["O", "8f", 0.0318, 0.362, 0.5919], ["O", "8f", 0.0554, 0.4408, 0.3678], ["O", "8f", 0.0911, 0.1583, 0.8393], ["O", "8f", 0.114, 0.1328, 0.5546], ["O", "8f", 0.1806, 0.4221, 0.8389], ["O", "8f", 0.1834, 0.2852, 0.0804], ["O", "8f", 0.1976, 0.01, 0.4051]], "relaxed_in": "r²SCAN", "starting_structure": "a measured one from the Crystallography Open Database"}, "values": {"r²SCAN_gap_without_the_coupling_eV": 4.08, "r²SCAN_gap_with_the_coupling_eV": 4.08, "valence_top_at": "zone-boundary point k = (1, 0, 0)", "conduction_bottom_at": "near k = (0.83, 0, −0.25)", "valence_spin_splitting_meV": 0, "valence_spin_splitting_coefficient_α_eV_Å": 0, "conduction_spin_splitting_meV": 0, "conduction_spin_splitting_coefficient_α_eV_Å": 0}, "ground_state": {"method": "r²SCAN", "program": "dft", "energy_above_hull_meV_per_atom": 0, "magnetic_order": "none"}, "notes_on_the_results": {"notes": ["Without the coupling, neither edge is a threefold level that lies clear of the other bands, so no split-off energy is given."]}, "run_times": {"this_property": ["r²SCAN+SOC single point with band energies (50 atoms, 15 k-points, with a search for the band edges over many further k-points): 95 s on 16 vCPUs (AMD EPYC)."]}}